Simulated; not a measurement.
{"material": "amorphous Sr₀.₉Al₀.₁O₁.₀₅ on InP", "family": "amorphous insulators on silicon, germanium and other cubic channels", "design": {"channel": "InP", "host": "Sr", "guest": "Al", "share": 0.1, "nitrogen": 0}, "what": "one periodic stack of amorphous Sr₀.₉Al₀.₁O₁.₀₅ and InP(001), with two interfaces", "formula": "Al6In48Sr58O79P40", "method": "A stack is periodic, with two abrupt interfaces on InP(001), and has no native oxide, interlayer, hydrogen or fixed charge. Both of the channel's faces end in In. The insulator has just enough extra anions to take the electrons of the faces' cut bonds. The insulator was melted and quenched between the faces by the learned potential PET-MAD, with every mass set to 25 u, under restraints that keep the channel whole, its back bonds free of anions, the anions apart and the film unpolarised. Then r²SCAN relaxed it for up to about eight steps at one k-point, with the channel's inner planes held, and lined up the two sides by the potentials at their atoms. The insulator's edges are medians over 6 cells of the glass alone, which PET-MAD quenched and r²SCAN relaxed. They are from PBE0 with 1/ε∞ of exact exchange, in one snapshot of PET-MAD's zero-point and 300 K vibrations. The channel's edges are HSE06's at r²SCAN's lattice, with the valence edge raised as spin–orbit coupling raises r²SCAN's. The code is our DFT code, but for the channel's lattice and spin–orbit shift and the glass's ε∞, which are VASP's.", "check_against_measurements": {"summary": "This method failed its check, against internal photoemission from one group on 12 channels and photoemission from seven groups on silicon. Between channels, a change in the insulator's conduction edge over the channel's valence edge was 0.68 eV off (root mean square), where 0.5 was allowed and predicting no change gives 0.70. A change of insulator was 0.69 eV off for electrons, against 0.64, and 0.87 for holes, against 0.92. Without silica, both were about twice as far off as predicting no change. Against internal photoemission, the conduction edges of insulators other than silica lay 0.5 eV too low on silicon, on average, and 0.5 eV too high on germanium. Barriers for holes were 0.7 eV too high on average, and Al₂O₃'s and HfO₂'s on silicon 0.9 to 2.3 eV too high. Nine of the alloy channels weren't compared, SiGe among them. The channel's gap, which the barrier for electrons subtracts, is unchecked, as are the density, the permittivity and the bonds.", "properties": {}}, "caveats": ["The potential feels no long-range field, and it sets where the ions near the interface end up, and so the interface's dipole. Melting eight pairs again in r²SCAN moved their mean barriers by up to 0.7 eV, and the standard errors leave that out.", "A stack has a gap if r²SCAN gives it over 0.3 eV at its one k-point. The others are averaged in, and the mean is unsound if they are the majority.", "By our own rule, a cell is partly crystallised if its cations' strongest Bragg peak is over half a perfect crystal's. Glassy ones have 0.15 to 0.4 of it, and some lie between.", "The hybrid's gaps of these glasses can miss those of real films by about 2 eV either way. Silica's is 9.9 eV against a measured 8.9 (Afanas'ev and Stesmans, 2000)."], "this_stack": {"electron_barrier_ev": 1.968, "hole_barrier_ev": 1.214, "r2scan_gap_at_one_k_point_ev": 1.423}, "mean_of_all_stacks": {"electron_barrier_ev": 1.925, "hole_barrier_ev": 1.256, "percent_with_a_gap": 100.0}, "partly_crystallised": false, "strongest_bragg_peak_of_the_cations": 0.209, "mean_atom_of_the_channel_faces": {"bonds_to_insulator_anions": 2.0, "bonds_to_insulator_cations": 0.188, "bonds_along_the_face": 0.0, "share_with_under_four_bonds": 0.0}, "largest_force_left_ev_angstrom": 0.033, "quench_ps": 13.8, "structure_from_learned_potential": {"lattice_angstrom": [[11.81, 0.0, 0.0], [0.0, 11.81, 0.0], [0.0, 0.0, 36.155]], "sites_fractional": [["In", 0.0182, 0.0088, 0.4074], ["In", 0.2036, 0.244, 0.4154], ["In", 0.9945, 0.4863, 0.4075], ["In", 0.2934, 0.7746, 0.4047], ["In", 0.4949, 0.9893, 0.404], ["In", 0.7847, 0.261, 0.4122], ["In", 0.521, 0.5078, 0.4117], ["In", 0.7523, 0.7074, 0.4163], ["P", 0.1259, 0.374, 0.3672], ["P", 0.3649, 0.1334, 0.3714], ["P", 0.132, 0.8703, 0.3682], ["P", 0.3892, 0.6211, 0.3677], ["P", 0.6296, 0.3652, 0.3715], ["P", 0.8818, 0.124, 0.3683], ["P", 0.6411, 0.8666, 0.3726], ["P", 0.8808, 0.6242, 0.3671], ["In", 0.9999, 0.2499, 0.3255], ["In", 0.2524, 0.0044, 0.3275], ["In", 0.0018, 0.7523, 0.3265], ["In", 0.2555, 0.5041, 0.3269], ["In", 0.4975, 0.2497, 0.3291], ["In", 0.75, 0.9988, 0.3278], ["In", 0.5088, 0.7537, 0.3272], ["In", 0.7477, 0.4964, 0.3282], ["P", 0.125, 0.125, 0.2858], ["P", 0.375, 0.375, 0.2858], ["P", 0.125, 0.625, 0.2858], ["P", 0.375, 0.875, 0.2858], ["P", 0.625, 0.125, 0.2858], ["P", 0.875, 0.375, 0.2858], ["P", 0.625, 0.625, 0.2858], ["P", 0.875, 0.875, 0.2858], ["In", 0.0, 0.0, 0.245], ["In", 0.25, 0.25, 0.245], ["In", 0.0, 0.5, 0.245], ["In", 0.25, 0.75, 0.245], ["In", 0.5, 0.0, 0.245], ["In", 0.75, 0.25, 0.245], ["In", 0.5, 0.5, 0.245], ["In", 0.75, 0.75, 0.245], ["P", 0.125, 0.375, 0.2042], ["P", 0.375, 0.125, 0.2042], ["P", 0.125, 0.875, 0.2042], ["P", 0.375, 0.625, 0.2042], ["P", 0.625, 0.375, 0.2042], ["P", 0.875, 0.125, 0.2042], ["P", 0.625, 0.875, 0.2042], ["P", 0.875, 0.625, 0.2042], ["In", 0.0, 0.25, 0.1633], ["In", 0.25, 0.0, 0.1633], ["In", 0.0, 0.75, 0.1633], ["In", 0.25, 0.5, 0.1633], ["In", 0.5, 0.25, 0.1633], ["In", 0.75, 0.0, 0.1633], ["In", 0.5, 0.75, 0.1633], ["In", 0.75, 0.5, 0.1633], ["P", 0.125, 0.125, 0.1225], ["P", 0.375, 0.375, 0.1225], ["P", 0.125, 0.625, 0.1225], ["P", 0.375, 0.875, 0.1225], ["P", 0.625, 0.125, 0.1225], ["P", 0.875, 0.375, 0.1225], ["P", 0.625, 0.625, 0.1225], ["P", 0.875, 0.875, 0.1225], ["In", 0.9989, 0.0017, 0.0822], ["In", 0.2529, 0.2483, 0.0819], ["In", 0.9983, 0.5082, 0.08], ["In", 0.2542, 0.7446, 0.08], ["In", 0.4998, 0.9996, 0.0818], ["In", 0.7531, 0.2477, 0.0823], ["In", 0.5055, 0.4974, 0.0818], ["In", 0.7505, 0.7482, 0.0802], ["P", 0.1444, 0.3894, 0.0408], ["P", 0.3748, 0.1225, 0.0399], ["P", 0.1245, 0.8797, 0.0411], ["P", 0.392, 0.6247, 0.0387], ["P", 0.6282, 0.3672, 0.0406], ["P", 0.8805, 0.1291, 0.0396], ["P", 0.6277, 0.8806, 0.0402], ["P", 0.8746, 0.6312, 0.0352], ["In", 0.0085, 0.269, 0.0066], ["In", 0.255, 0.9924, 0.9995], ["In", 0.9832, 0.7943, 0.9974], ["In", 0.3029, 0.4707, 0.9981], ["In", 0.5113, 0.2353, 0.9993], ["In", 0.7424, 0.0145, 0.9989], ["In", 0.495, 0.7734, 0.9972], ["In", 0.761, 0.476, 0.999], ["Sr", 0.7391, 0.4934, 0.8837], ["O", 0.7873, 0.6936, 0.8812], ["Sr", 0.8182, 0.2064, 0.5321], ["O", 0.0692, 0.1564, 0.7598], ["Sr", 0.8839, 0.5913, 0.766], ["Sr", 0.04, 0.739, 0.4549], ["O", 0.3092, 0.3349, 0.8065], ["O", 0.635, 0.953, 0.6147], ["Sr", 0.619, 0.1677, 0.6346], ["O", 0.6416, 0.0015, 0.8666], ["Al", 0.5421, 0.0677, 0.7242], ["O", 0.2679, 0.9582, 0.8027], ["Sr", 0.4928, 0.5414, 0.9329], ["O", 0.8746, 0.4498, 0.7141], ["O", 0.8177, 0.5704, 0.6253], ["O", 0.2839, 0.561, 0.9499], ["Sr", 0.4669, 0.3656, 0.5608], ["O", 0.8401, 0.9813, 0.773], ["O", 0.8386, 0.7068, 0.4652], ["O", 0.8566, 0.4067, 0.4295], ["Sr", 0.1927, 0.6806, 0.7353], ["Sr", 0.7234, 0.103, 0.8109], ["Al", 0.7227, 0.3658, 0.8068], ["Sr", 0.9489, 0.2986, 0.8481], ["Sr", 0.7416, 0.9943, 0.4618], ["Sr", 0.2517, 0.7617, 0.9257], ["Sr", 0.0639, 0.0003, 0.5017], ["O", 0.9419, 0.4283, 0.9016], ["O", 0.0861, 0.804, 0.5226], ["O", 0.6947, 0.5281, 0.9506], ["O", 0.8693, 0.7956, 0.5979], ["O", 0.7007, 0.675, 0.7511], ["O", 0.5623, 0.9181, 0.7131], ["O", 0.7046, 0.2893, 0.8492], ["O", 0.3143, 0.7577, 0.5906], ["Sr", 0.0464, 0.4718, 0.6705], ["O", 0.6131, 0.1116, 0.9706], ["O", 0.14, 0.9128, 0.7237], ["Sr", 0.3683, 0.4219, 0.7474], ["O", 0.753, 0.9724, 0.5283], ["Sr", 0.5729, 0.2694, 0.4775], ["O", 0.8816, 0.7409, 0.6751], ["O", 0.7855, 0.211, 0.5997], ["O", 0.1665, 0.4838, 0.7252], ["O", 0.8955, 0.0248, 0.6653], ["Sr", 0.4399, 0.8594, 0.6458], ["Sr", 0.6018, 0.7993, 0.8747], ["O", 0.5536, 0.0611, 0.774], ["O", 0.7634, 0.6119, 0.5396], ["Sr", 0.5064, 0.6889, 0.7216], ["Sr", 0.3052, 0.2046, 0.6327], ["Sr", 0.3193, 0.8078, 0.4989], ["O", 0.9459, 0.3738, 0.5376], ["O", 0.7669, 0.1944, 0.4645], ["O", 0.2403, 0.6983, 0.4517], ["O", 0.0413, 0.7282, 0.9494], ["O", 0.2463, 0.2908, 0.4682], ["Sr", 0.4551, 0.0058, 0.8332], ["O", 0.4668, 0.1619, 0.5256], ["Sr", 0.6728, 0.3467, 0.7261], ["Sr", 0.5764, 0.5916, 0.804], ["O", 0.3138, 0.6059, 0.5305], ["Sr", 0.9968, 0.1688, 0.6251], ["O", 0.6519, 0.1508, 0.7037], ["O", 0.5317, 0.4857, 0.7066], ["O", 0.5231, 0.7979, 0.8129], ["Sr", 0.7304, 0.888, 0.6716], ["O", 0.9424, 0.9337, 0.4519], ["Sr", 0.9721, 0.6405, 0.8474], ["Sr", 0.2098, 0.5094, 0.819], ["Al", 0.349, 0.1249, 0.5522], ["O", 0.6524, 0.3769, 0.5274], ["O", 0.2779, 0.248, 0.5671], ["Al", 0.4066, 0.6737, 0.5628], ["O", 0.5492, 0.0735, 0.4499], ["O", 0.8582, 0.9042, 0.9732], ["O", 0.1554, 0.0324, 0.6392], ["Sr", 0.6677, 0.7037, 0.5933], ["Sr", 0.8595, 0.7848, 0.5276], ["O", 0.0633, 0.2624, 0.951], ["Sr", 0.2667, 0.5044, 0.4713], ["Sr", 0.4802, 0.3307, 0.8427], ["O", 0.6143, 0.6306, 0.4379], ["O", 0.8648, 0.2013, 0.9136], ["O", 0.5329, 0.5162, 0.8695], ["O", 0.0545, 0.533, 0.4587], ["Sr", 0.3142, 0.7692, 0.8284], ["O", 0.3721, 0.9011, 0.4359], ["O", 0.399, 0.0966, 0.7074], ["Sr", 0.4624, 0.5198, 0.6461], ["Sr", 0.0232, 0.0723, 0.9194], ["Sr", 0.7418, 0.5922, 0.6868], ["O", 0.1179, 0.2808, 0.6629], ["O", 0.2251, 0.049, 0.9466], ["Sr", 0.4412, 0.9924, 0.928], ["Al", 0.9102, 0.6875, 0.6295], ["Sr", 0.6646, 0.1646, 0.9033], ["O", 0.3539, 0.6116, 0.7772], ["O", 0.387, 0.8568, 0.8842], ["Sr", 0.0454, 0.8756, 0.6681], ["O", 0.167, 0.6403, 0.8732], ["Sr", 0.8302, 0.9962, 0.5916], ["Sr", 0.2052, 0.94, 0.5845], ["Sr", 0.8656, 0.1164, 0.7268], ["O", 0.4344, 0.168, 0.8866], ["O", 0.4789, 0.3218, 0.6249], ["O", 0.4978, 0.7684, 0.5379], ["Sr", 0.6708, 0.8654, 0.7709], ["O", 0.5843, 0.7046, 0.6562], ["Sr", 0.2045, 0.1597, 0.8117], ["O", 0.4677, 0.4484, 0.4619], ["O", 0.1352, 0.0979, 0.4394], ["Sr", 0.775, 0.7244, 0.9441], ["O", 0.1068, 0.1774, 0.8702], ["O", 0.8072, 0.2749, 0.779], ["O", 0.5873, 0.3839, 0.7862], ["O", 0.4973, 0.5698, 0.5814], ["O", 0.055, 0.652, 0.6278], ["O", 0.3404, 0.7632, 0.6959], ["O", 0.5643, 0.7486, 0.9457], ["Sr", 0.0224, 0.3548, 0.7534], ["Sr", 0.1761, 0.1148, 0.7041], ["O", 0.0457, 0.7162, 0.789], ["Sr", 0.0908, 0.5447, 0.9283], ["O", 0.8853, 0.368, 0.9784], ["Sr", 0.8684, 0.4946, 0.4898], ["Sr", 0.3482, 0.0968, 0.468], ["O", 0.4062, 0.3492, 0.9705], ["Sr", 0.7884, 0.434, 0.5774], ["Sr", 0.0455, 0.9243, 0.7801], ["Sr", 0.1151, 0.2704, 0.5279], ["Sr", 0.5905, 0.5827, 0.5048], ["Sr", 0.2591, 0.2298, 0.9169], ["Al", 0.9296, 0.3182, 0.9338], ["O", 0.2669, 0.0263, 0.5244], ["Sr", 0.3428, 0.9218, 0.7399], ["O", 0.0236, 0.4494, 0.8119], ["O", 0.3602, 0.8678, 0.9775], ["O", 0.3862, 0.0449, 0.5919], ["O", 0.7757, 0.5013, 0.8168], ["Sr", 0.5562, 0.9683, 0.5518], ["O", 0.0046, 0.1051, 0.5542], ["Sr", 0.1407, 0.6563, 0.5672]]}, "structure_after_r2scan": {"lattice_angstrom": [[11.81, 0.0, 0.0], [0.0, 11.81, 0.0], [0.0, 0.0, 36.155]], "sites_fractional": [["In", 0.0103, 0.004, 0.406], ["In", 0.1969, 0.2393, 0.4153], ["In", 0.986, 0.4825, 0.4075], ["In", 0.2846, 0.77, 0.4045], ["In", 0.4856, 0.9842, 0.4041], ["In", 0.7751, 0.2553, 0.4119], ["In", 0.5113, 0.5028, 0.4112], ["In", 0.7416, 0.7039, 0.416], ["P", 0.1224, 0.3733, 0.3673], ["P", 0.3604, 0.1318, 0.3712], ["P", 0.1277, 0.8683, 0.3669], ["P", 0.3853, 0.6205, 0.3671], ["P", 0.6246, 0.363, 0.371], ["P", 0.8771, 0.1233, 0.3673], ["P", 0.6354, 0.864, 0.3725], ["P", 0.8755, 0.6233, 0.3671], ["In", 0.9984, 0.2486, 0.3258], ["In", 0.2499, 0.0023, 0.3275], ["In", 0.9983, 0.7489, 0.3264], ["In", 0.2528, 0.5019, 0.3271], ["In", 0.4945, 0.2466, 0.329], ["In", 0.747, 0.996, 0.328], ["In", 0.5061, 0.7515, 0.3272], ["In", 0.7454, 0.4937, 0.3287], ["P", 0.125, 0.125, 0.2858], ["P", 0.375, 0.375, 0.2858], ["P", 0.125, 0.625, 0.2858], ["P", 0.375, 0.875, 0.2858], ["P", 0.625, 0.125, 0.2858], ["P", 0.875, 0.375, 0.2858], ["P", 0.625, 0.625, 0.2858], ["P", 0.875, 0.875, 0.2858], ["In", 0.0, 0.0, 0.245], ["In", 0.25, 0.25, 0.245], ["In", 0.0, 0.5, 0.245], ["In", 0.25, 0.75, 0.245], ["In", 0.5, 0.0, 0.245], ["In", 0.75, 0.25, 0.245], ["In", 0.5, 0.5, 0.245], ["In", 0.75, 0.75, 0.245], ["P", 0.125, 0.375, 0.2042], ["P", 0.375, 0.125, 0.2042], ["P", 0.125, 0.875, 0.2042], ["P", 0.375, 0.625, 0.2042], ["P", 0.625, 0.375, 0.2042], ["P", 0.875, 0.125, 0.2042], ["P", 0.625, 0.875, 0.2042], ["P", 0.875, 0.625, 0.2042], ["In", 0.0, 0.25, 0.1633], ["In", 0.25, 0.0, 0.1633], ["In", 0.0, 0.75, 0.1633], ["In", 0.25, 0.5, 0.1633], ["In", 0.5, 0.25, 0.1633], ["In", 0.75, 0.0, 0.1633], ["In", 0.5, 0.75, 0.1633], ["In", 0.75, 0.5, 0.1633], ["P", 0.125, 0.125, 0.1225], ["P", 0.375, 0.375, 0.1225], ["P", 0.125, 0.625, 0.1225], ["P", 0.375, 0.875, 0.1225], ["P", 0.625, 0.125, 0.1225], ["P", 0.875, 0.375, 0.1225], ["P", 0.625, 0.625, 0.1225], ["P", 0.875, 0.875, 0.1225], ["In", 0.997, 0.0024, 0.0824], ["In", 0.2503, 0.2506, 0.0818], ["In", 0.9951, 0.5108, 0.0799], ["In", 0.2527, 0.7451, 0.0799], ["In", 0.4967, 0.0026, 0.0813], ["In", 0.7507, 0.2497, 0.0822], ["In", 0.502, 0.5, 0.0815], ["In", 0.7474, 0.7511, 0.0804], ["P", 0.14, 0.3914, 0.0411], ["P", 0.3684, 0.1233, 0.0391], ["P", 0.1178, 0.8762, 0.0414], ["P", 0.3884, 0.6269, 0.0381], ["P", 0.623, 0.3681, 0.0412], ["P", 0.8757, 0.1279, 0.0401], ["P", 0.6249, 0.8838, 0.0399], ["P", 0.8683, 0.6331, 0.0353], ["In", 0.0006, 0.2713, 0.0081], ["In", 0.2466, 0.9896, 0.9998], ["In", 0.9715, 0.7978, 0.9974], ["In", 0.2921, 0.4757, 0.9972], ["In", 0.5032, 0.241, 0.9991], ["In", 0.735, 0.0208, 0.9978], ["In", 0.4906, 0.7775, 0.9969], ["In", 0.7499, 0.4814, 0.9989], ["Sr", 0.7207, 0.493, 0.8831], ["O", 0.7702, 0.6912, 0.8797], ["Sr", 0.8028, 0.2003, 0.5321], ["O", 0.031, 0.1584, 0.7599], ["Sr", 0.8382, 0.607, 0.7607], ["Sr", 0.0265, 0.7349, 0.4543], ["O", 0.2861, 0.3205, 0.8106], ["O", 0.6187, 0.9317, 0.6132], ["Sr", 0.6013, 0.1575, 0.6344], ["O", 0.6132, 0.9998, 0.8665], ["Al", 0.5027, 0.068, 0.7238], ["O", 0.2352, 0.9501, 0.8033], ["Sr", 0.4776, 0.5497, 0.9334], ["O", 0.8369, 0.4493, 0.7146], ["O", 0.776, 0.5724, 0.6229], ["O", 0.2655, 0.5669, 0.9499], ["Sr", 0.4481, 0.3519, 0.5603], ["O", 0.801, 0.9742, 0.7712], ["O", 0.8279, 0.7036, 0.4645], ["O", 0.8479, 0.4012, 0.4279], ["Sr", 0.1584, 0.6664, 0.7384], ["Sr", 0.6901, 0.1009, 0.8092], ["Al", 0.6992, 0.3648, 0.8069], ["Sr", 0.9227, 0.2841, 0.8534], ["Sr", 0.7295, 0.989, 0.462], ["Sr", 0.2278, 0.7719, 0.9268], ["Sr", 0.0482, 0.9982, 0.5006], ["O", 0.9204, 0.4228, 0.9043], ["O", 0.0721, 0.8006, 0.5208], ["O", 0.6823, 0.5335, 0.9505], ["O", 0.8762, 0.7859, 0.596], ["O", 0.6557, 0.6771, 0.7472], ["O", 0.5175, 0.9194, 0.7107], ["O", 0.6876, 0.2899, 0.8501], ["O", 0.2849, 0.7448, 0.5916], ["Sr", 0.0201, 0.4561, 0.6735], ["O", 0.602, 0.1139, 0.9707], ["O", 0.0999, 0.9204, 0.724], ["Sr", 0.3331, 0.4043, 0.7486], ["O", 0.7357, 0.9626, 0.5282], ["Sr", 0.5575, 0.2628, 0.4768], ["O", 0.8472, 0.7336, 0.6736], ["O", 0.7652, 0.201, 0.598], ["O", 0.1342, 0.4679, 0.73], ["O", 0.8605, 0.0201, 0.6641], ["Sr", 0.4028, 0.8441, 0.6466], ["Sr", 0.5829, 0.7962, 0.8735], ["O", 0.5181, 0.0583, 0.7736], ["O", 0.7384, 0.6098, 0.5386], ["Sr", 0.4625, 0.6735, 0.7214], ["Sr", 0.2853, 0.1917, 0.6333], ["Sr", 0.2908, 0.7997, 0.5007], ["O", 0.9252, 0.3732, 0.5368], ["O", 0.7534, 0.1903, 0.4639], ["O", 0.2269, 0.6919, 0.4502], ["O", 0.0178, 0.7307, 0.9482], ["O", 0.2336, 0.2836, 0.4685], ["Sr", 0.4224, 0.0023, 0.834], ["O", 0.4495, 0.1506, 0.5259], ["Sr", 0.6366, 0.3409, 0.7268], ["Sr", 0.5429, 0.5865, 0.804], ["O", 0.2824, 0.5974, 0.5308], ["Sr", 0.9748, 0.1637, 0.622], ["O", 0.6177, 0.1456, 0.7037], ["O", 0.4903, 0.4729, 0.7068], ["O", 0.4939, 0.7924, 0.8136], ["Sr", 0.6953, 0.8819, 0.6739], ["O", 0.9302, 0.9308, 0.4498], ["Sr", 0.9478, 0.6273, 0.8441], ["Sr", 0.191, 0.495, 0.8223], ["Al", 0.3298, 0.1143, 0.5523], ["O", 0.633, 0.3724, 0.5261], ["O", 0.26, 0.2382, 0.5667], ["Al", 0.3769, 0.6621, 0.5632], ["O", 0.5385, 0.0671, 0.4501], ["O", 0.8538, 0.9148, 0.9712], ["O", 0.1255, 0.0238, 0.6381], ["Sr", 0.6348, 0.6988, 0.5933], ["Sr", 0.8429, 0.7778, 0.5276], ["O", 0.0455, 0.2547, 0.9523], ["Sr", 0.2493, 0.4985, 0.4713], ["Sr", 0.4583, 0.3256, 0.8452], ["O", 0.6096, 0.619, 0.4383], ["O", 0.8423, 0.1967, 0.9178], ["O", 0.5137, 0.5155, 0.8703], ["O", 0.0395, 0.5283, 0.4591], ["Sr", 0.2883, 0.7633, 0.8298], ["O", 0.3622, 0.8963, 0.4353], ["O", 0.3598, 0.1052, 0.7093], ["Sr", 0.4321, 0.5033, 0.6446], ["Sr", 0.9943, 0.0578, 0.9252], ["Sr", 0.703, 0.5847, 0.6841], ["O", 0.0987, 0.2744, 0.659], ["O", 0.2001, 0.0317, 0.9469], ["Sr", 0.436, 0.985, 0.9277], ["Al", 0.8845, 0.6747, 0.6293], ["Sr", 0.6444, 0.1638, 0.9032], ["O", 0.3241, 0.6, 0.7787], ["O", 0.3669, 0.854, 0.8846], ["Sr", 0.0109, 0.8744, 0.6684], ["O", 0.1457, 0.641, 0.8719], ["Sr", 0.8095, 0.9829, 0.593], ["Sr", 0.1794, 0.9315, 0.5838], ["Sr", 0.8342, 0.1125, 0.7262], ["O", 0.4141, 0.1606, 0.8879], ["O", 0.4616, 0.3082, 0.6239], ["O", 0.468, 0.7586, 0.5387], ["Sr", 0.6249, 0.8656, 0.7688], ["O", 0.5421, 0.6912, 0.6556], ["Sr", 0.1691, 0.1514, 0.8113], ["O", 0.4513, 0.4419, 0.4602], ["O", 0.1276, 0.092, 0.4376], ["Sr", 0.769, 0.7275, 0.9421], ["O", 0.078, 0.1568, 0.8718], ["O", 0.7764, 0.2702, 0.7783], ["O", 0.5605, 0.3788, 0.7883], ["O", 0.4702, 0.558, 0.5802], ["O", 0.0221, 0.6168, 0.6293], ["O", 0.2982, 0.7584, 0.6979], ["O", 0.5582, 0.7595, 0.9447], ["Sr", 0.975, 0.3566, 0.7598], ["Sr", 0.1393, 0.1193, 0.7041], ["O", 0.0038, 0.7104, 0.7857], ["Sr", 0.073, 0.5468, 0.9266], ["O", 0.8734, 0.368, 0.9813], ["Sr", 0.8471, 0.4916, 0.4884], ["Sr", 0.3351, 0.0872, 0.4684], ["O", 0.4044, 0.3609, 0.971], ["Sr", 0.7656, 0.4312, 0.576], ["Sr", 0.0064, 0.9188, 0.78], ["Sr", 0.0978, 0.2728, 0.5279], ["Sr", 0.5668, 0.5757, 0.5056], ["Sr", 0.2299, 0.2094, 0.9147], ["Al", 0.9108, 0.3139, 0.9368], ["O", 0.2489, 0.0168, 0.5238], ["Sr", 0.3011, 0.9215, 0.7389], ["O", 0.0056, 0.4337, 0.8197], ["O", 0.3523, 0.8665, 0.9776], ["O", 0.3638, 0.0327, 0.5919], ["O", 0.7516, 0.5027, 0.8138], ["Sr", 0.5362, 0.9574, 0.5517], ["O", 0.9871, 0.1062, 0.5521], ["Sr", 0.1084, 0.6483, 0.5693]]}, "definitions": "The barrier for holes is the channel's valence edge less the insulator's, and that for electrons is the insulator's conduction edge less the channel's. By our own rule, the glass's valence edge passes over one filled level for every 20 anions, which in oxides usually puts it 0.2 to 0.7 eV under the highest, and with nitrogen can put it further. Its conduction edge passes over up to as many empty levels that are spread over fewer than ten atoms.", "run_times": ["r²SCAN and HSE06 on the channel's crystal in our DFT code (8 atoms): 28 s on 16 vCPUs (AMD EPYC).", "melt, quench and vibrations of the glass with PET-MAD, 6 runs (113 atoms): 2,340 to 8,472 s each on 4 vCPUs (AMD EPYC).", "r²SCAN relaxation of the glass in our DFT code, 6 runs (113 atoms): 171 to 384 s each on 16 vCPUs (AMD EPYC, Intel Xeon).", "levels of the glass in our DFT code, once with HSE06 and twice with dielectric-dependent PBE0, 6 runs (113 atoms): 332 to 645 s each on 16 vCPUs (AMD EPYC, Intel Xeon).", "melt and quench of the insulator on the channel with PET-MAD, 10 runs (231 atoms): 539 to 2,672 s each on 16 vCPUs (AMD EPYC, Intel Xeon).", "r²SCAN relaxation of the stack in our DFT code, 10 runs (231 atoms): 239 to 479 s each on 16 vCPUs (AMD EPYC, Intel Xeon)."]}